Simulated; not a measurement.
{"series": "Knocking atoms off W(110), with half a layer of O in threefold hollows (2×1), along the normal", "what_changes": "the kicked atoms", "about": "These values are gathered from the members' own records, and the series may have further members that aren't given here. A pair of members is compared in the methods that have both. The methods disagree on it if two put it in opposite orders, each by more than any stated margin, and it's otherwise too close to tell if one is within that margin. Signs are counted likewise. A percentage is null where the mean size is within the margin. Agreement between methods doesn't show that they're right.", "quantities": [{"quantity": "the least kick that takes it off, in eV", "methods_and_checks": ["Molecular dynamics in r²SCAN in VASP, on few k-points, with each threshold found to within 3%. Where surfaces are compared, each has one site, chosen for its few bonds to the host, and beside a foreign atom if any is. It needn't be the easiest site. A group's atoms all get the same velocity, and the threshold for a recoil of just one of them could be quite different. A sample was searched again in other functionals. Three thresholds in r²SCAN were checked against electron-beam damage. A threshold's largest part is the energy to free an atom, which was checked by 24 elements' cohesive energies, without zero-point or spin–orbit terms. In r²SCAN those are a mean of 0.36 eV (6%) off, and the differences between elements 0.51 eV (25%), of which 94% have the right sign. The three thresholds meet the marks that were set beforehand, but those differences miss theirs, of 20%, so a comparison between elemental solids is rough."], "members": [{"member": "O from atom 64, with 3 bonds to W", "r²SCAN": 7.56}, {"member": "W from atom 48, with 11 bonds to O and W", "note": "It probably has to squeeze past another atom.", "r²SCAN": 10.9}, {"member": "W from atom 52, with 12 bonds to O and W", "note": "It probably has to squeeze past another atom.", "r²SCAN": 13.9}, {"member": "WO from atom 48, with 12 bonds to W", "note": "W leaves.", "r²SCAN": 10.5}, {"member": "WO from atom 52, with 13 bonds to O and W", "note": "W leaves. It probably has to squeeze past another atom.", "r²SCAN": 12.9}, {"member": "WO₂ from atom 52, with 14 bonds to W", "note": "W leaves.", "r²SCAN": 13.4}]}, {"quantity": "the frozen removal energy, in eV", "methods_and_checks": ["In VASP, on few k-points. The energy to take the kicked atoms far away with every atom frozen, theirs and the slab's, as single points on the r²SCAN structure. The slab and the free atoms are each neutral, and each the lowest that a few starting spins led to. The other methods start from r²SCAN's electronic states, and only rVV10 has long-range dispersion. Nothing relaxes, so it's more than a desorption energy. It can't be measured."], "members": [{"member": "O from atom 64, with 3 bonds to W", "r²SCAN": 7.39, "r²SCAN+rVV10": 7.5, "PBEsol": 7.95, "RPBE": 6.83}, {"member": "W from atom 48, with 11 bonds to O and W", "r²SCAN": 9.96, "r²SCAN+rVV10": 10.38, "PBEsol": 11.32, "RPBE": 9.16}, {"member": "W from atom 52, with 12 bonds to O and W", "r²SCAN": 11.38, "r²SCAN+rVV10": 11.8, "PBEsol": 12.62, "RPBE": 10.36}, {"member": "WO from atom 48, with 12 bonds to W", "r²SCAN": 12.01, "r²SCAN+rVV10": 12.51, "PBEsol": 13.02, "RPBE": 10.49}, {"member": "WO from atom 52, with 13 bonds to O and W", "r²SCAN": 13.49, "r²SCAN+rVV10": 13.99, "PBEsol": 14.42, "RPBE": 11.74}, {"member": "WO₂ from atom 52, with 14 bonds to W", "r²SCAN": 16.43, "r²SCAN+rVV10": 16.99, "PBEsol": 16.74, "RPBE": 13.81}], "agreement": {"margin": 0.1, "all methods": {"on_each_member's_sign": {"agree": 6, "disagree": 0}, "on_each_pair's_order": {"agree": 15, "disagree": 0}}, "r²SCAN+rVV10 against r²SCAN": {"on_each_member's_sign": {"agree": 6, "disagree": 0}, "on_each_pair's_order": {"agree": 15, "disagree": 0}, "mean_difference": 0.418, "mean_absolute_difference_as_percent_of_the_mean_size": 3.6, "mean_absolute_difference_in_changes_between_members_as_percent_of_their_mean_size": 4.6}, "PBEsol against r²SCAN": {"on_each_member's_sign": {"agree": 6, "disagree": 0}, "on_each_pair's_order": {"agree": 15, "disagree": 0}, "mean_difference": 0.902, "mean_absolute_difference_as_percent_of_the_mean_size": 7.7, "mean_absolute_difference_in_changes_between_members_as_percent_of_their_mean_size": 13.1}, "RPBE against r²SCAN": {"on_each_member's_sign": {"agree": 6, "disagree": 0}, "on_each_pair's_order": {"agree": 15, "disagree": 0}, "mean_difference": -1.38, "mean_absolute_difference_as_percent_of_the_mean_size": 11.7, "mean_absolute_difference_in_changes_between_members_as_percent_of_their_mean_size": 24.2}}}]}